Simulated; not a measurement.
{"material": "amorphous Ge₅₀Ga₁₆S₃₄", "family": "selector and phase-change alloys", "design": {"base": "Ge", "second": "S", "second_percent": 34, "third": "Ga", "third_percent": 16, "fourth": null, "fourth_percent": 0}, "nominal_atomic_percent": {"Ga": 16.0, "Ge": 50.0, "S": 34.0}, "method": "One cell of this glass, which learned potentials quenched from the melt and DFT then relaxed. One cell's values scatter about the glass's. The melts were cooled under a load, which was chosen to bring six trial glasses near their measured densities. So fast a quench leaves more disorder than a real glass has, and the composition may really crystallise or unmix. VASP then calculated the cells in r²SCAN+rVV10 at one k-point, without spin. A cell counts as relaxed if no force is over 0.15 eV/Å. A learned potential proposes how the ions follow a strain or a field, and directions in which it slides are pinned. That can leave one cell's modulus a fifth too high. The moduli are Voigt's averages, an upper bound. Neighbours are counted within 0.4 Å of the sum of their covalent radii but not across four-membered rings, and their means are over the atoms. The mean bond length averages each kind of bond's median. The formation energy is from the elements' crystals and molecules, whose runs had their own cutoff and k-meshes, with no correction. The electrons' responses are plain r²SCAN's. The spectrum is of independent electrons on a finer mesh, with the empty bands raised by HSE06's shift. Tauc's line is fitted where α is 100,000 to 400,000 per cm. The index is at 1550 nm, from that spectrum alone. The index leaves out the defects' absorption, below the Tauc gap or under 0.25 eV in r²SCAN. A nearly gapless cell's index can be a fifth from the others'.", "check_against_measurements": {"summary": "Against measurements on chalcogenide films and glasses, this method's mean error, and its root-mean-square error in a change, were: density 3% low and 4% (32 cases, and 1 with no value); Young's modulus 14% low and 20% (32 cases); index 7% high and 11% (18 cases); dielectric constant κ 4% high and 24% (8 cases, and 2 with no value); Tauc gap 22% low and 29% (27 cases). Over amorphous materials of all sorts, they were 1% high and 2% for 50 bond lengths, and 1% high and 13% for 53 coordination numbers. Between like materials the Tauc gap did no better than predicting no change. There were too few cases to judge dielectric constant κ. No formation energy or thermal conductivity was compared.", "properties": {"density": {"bar": "met", "least_change_taken_as_resolved": "10%"}, "Young's modulus": {"bar": "missed, with an error in a change of 20%, against a bar of 13% and 44% for predicting no change", "least_change_taken_as_resolved": "22%"}, "refractive index": {"bar": "missed, with an error in a change of 11%, against a bar of 3.5% and 22% for predicting no change", "least_change_taken_as_resolved": "13%"}, "mean bond length": {"bar": "missed, with an error in a change of 2.7% among films, against a bar of 2% and 22% for predicting no change", "least_change_taken_as_resolved": "4%"}, "mean coordination number": {"bar": "missed, with an error in a change of 13% (15% among films), against a bar of 10% and 69% for predicting no change", "least_change_taken_as_resolved": "17%"}}, "failed": {"Tauc gap, between like materials": "an error in a change of 29%, against a bar of 9% and 24% for predicting no change"}}, "atoms_in_the_cell": {"Ga": 16, "Ge": 50, "S": 34}, "density_g_per_cm3": 4.335, "youngs_modulus_gpa": 68.386, "mean_coordination": 3.5, "mean_bond_length_angstrom": 2.406, "formation_energy_ev_per_atom": -0.183, "refractive_index": 3.956, "tauc_gap_ev": 0.683, "bulk_modulus_gpa": 43.495, "shear_modulus_gpa": 27.621, "hse06_gap_between_levels_at_gamma_ev": 0.703, "failures": ["It gave no response to a field. Its ε∞ was very uneven or far too large, as a level in the gap can make it, and is left out."], "structure_from_the_learned_potential": {"cubic_cell_side_angstrom": 13.173, "positions_angstrom": {"Ga": [[12.018, 0.271, 10.425], [7.79, 0.428, 5.701], [8.865, 6.423, 10.763], [1.714, 2.88, 10.804], [11.286, 6.614, 0.919], [6.631, 8.494, 8.916], [2.672, 8.037, 7.415], [5.865, 4.403, 10.817], [12.814, 0.831, 3.407], [8.591, 12.51, 11.901], [2.823, 4.655, 5.211], [10.862, 4.245, 3.879], [5.447, 8.018, 12.591], [9.812, 8.24, 7.679], [9.124, 9.755, 0.979], [6.336, 1.924, 0.628]], "Ge": [[3.162, 0.545, 5.193], [3.413, 7.816, 3.05], [11.981, 11.767, 0.531], [10.24, 8.432, 5.251], [6.825, 6.236, 7.949], [5.1, 10.771, 6.081], [3.975, 11.389, 0.822], [3.347, 1.212, 11.514], [9.24, 1.533, 8.177], [5.1, 1.76, 4.164], [4.57, 9.401, 8.104], [0.554, 9.873, 1.272], [5.977, 6.305, 5.608], [2.625, 0.292, 0.596], [3.988, 0.2, 9.376], [0.481, 8.945, 6.664], [0.227, 9.86, 10.477], [12.616, 5.983, 8.793], [2.037, 6.515, 11.593], [3.736, 10.953, 9.771], [1.852, 4.167, 2.965], [11.86, 4.746, 10.828], [2.939, 11.319, 4.811], [0.707, 4.491, 12.288], [12.535, 7.772, 4.728], [0.621, 11.302, 5.74], [2.354, 0.925, 7.547], [6.523, 0.557, 9.165], [12.722, 4.148, 7.082], [0.024, 3.631, 1.344], [3.856, 9.873, 12.041], [3.569, 6.958, 5.408], [6.689, 10.298, 4.183], [13.148, 0.066, 7.204], [5.328, 4.768, 2.115], [6.251, 11.474, 1.853], [5.437, 7.163, 1.793], [3.395, 3.697, 1.025], [11.468, 1.959, 6.753], [5.145, 4.24, 4.498], [2.72, 10.189, 2.566], [9.811, 3.17, 10.238], [9.134, 10.569, 4.615], [1.62, 8.879, 12.344], [6.627, 7.876, 3.805], [8.896, 7.139, 3.733], [1.843, 6.36, 9.131], [12.083, 8.483, 8.564], [13.025, 7.76, 2.261], [1.944, 3.36, 7.101]], "S": [[6.973, 11.906, 10.482], [9.629, 12.325, 5.879], [9.158, 6.082, 8.443], [1.494, 1.84, 4.257], [12.971, 2.196, 9.674], [10.164, 1.122, 11.604], [1.603, 10.785, 8.976], [12.723, 11.776, 3.778], [0.141, 12.034, 11.728], [6.0, 4.274, 8.587], [6.899, 0.596, 3.641], [7.661, 0.051, 0.774], [5.965, 12.793, 6.887], [10.952, 6.785, 11.743], [7.363, 8.088, 11.111], [6.99, 9.955, 0.375], [8.218, 9.732, 7.971], [11.016, 2.008, 4.425], [10.166, 10.718, 12.314], [11.016, 4.39, 1.555], [8.828, 5.0, 4.329], [4.41, 5.963, 11.819], [11.711, 12.182, 8.606], [9.811, 11.162, 2.544], [7.231, 3.763, 1.461], [8.081, 2.515, 6.481], [9.224, 7.45, 1.415], [12.565, 5.346, 4.996], [12.639, 1.449, 1.223], [8.174, 4.399, 11.548], [5.479, 2.256, 11.663], [2.734, 4.227, 9.09], [4.304, 1.622, 1.817], [1.772, 6.538, 1.991]]}}, "structure_relaxed_by_dft": {"cubic_cell_side_angstrom": 13.077, "positions_angstrom": {"Ga": [[11.923, 0.222, 10.328], [7.756, 0.475, 5.655], [8.901, 6.371, 10.666], [1.722, 2.829, 10.724], [11.103, 6.498, 0.875], [6.746, 8.481, 8.983], [2.656, 8.114, 7.659], [5.853, 4.382, 10.757], [12.649, 0.714, 3.387], [8.522, 12.35, 11.848], [2.69, 4.606, 5.2], [10.68, 4.16, 3.837], [5.42, 8.022, 12.542], [9.767, 8.219, 7.572], [9.076, 9.636, 0.895], [6.283, 1.967, 0.687]], "Ge": [[3.073, 0.518, 5.208], [3.284, 7.79, 3.037], [11.928, 11.654, 0.454], [10.2, 8.398, 5.153], [6.781, 6.259, 7.961], [5.14, 10.747, 5.984], [3.957, 11.359, 0.805], [3.33, 1.184, 11.491], [9.092, 1.451, 8.218], [4.966, 1.846, 4.279], [4.751, 9.374, 8.031], [0.519, 9.781, 1.211], [5.874, 6.438, 5.63], [2.532, 0.332, 0.679], [3.962, 0.268, 9.312], [0.506, 8.76, 6.469], [0.283, 9.733, 10.287], [12.537, 5.848, 8.73], [2.0, 6.434, 11.576], [3.857, 10.927, 9.688], [1.814, 4.172, 2.939], [11.805, 4.61, 10.775], [2.947, 11.197, 4.78], [0.754, 4.375, 12.275], [12.445, 7.625, 4.592], [0.629, 11.151, 5.7], [2.304, 0.9, 7.543], [6.483, 0.662, 9.115], [12.545, 4.067, 7.008], [13.019, 3.549, 1.401], [3.853, 9.817, 11.923], [3.386, 6.926, 5.402], [6.707, 10.301, 4.114], [13.059, 13.076, 7.148], [5.208, 4.826, 2.07], [6.227, 11.46, 1.819], [5.345, 7.209, 1.804], [3.308, 3.722, 0.956], [11.317, 1.844, 6.743], [5.152, 4.392, 4.487], [2.662, 10.147, 2.509], [9.713, 3.095, 10.182], [9.146, 10.535, 4.487], [1.627, 8.802, 12.229], [6.592, 7.886, 3.774], [8.826, 7.074, 3.691], [1.818, 6.269, 9.139], [12.054, 8.34, 8.432], [12.876, 7.647, 2.148], [1.86, 3.305, 7.068]], "S": [[6.827, 11.892, 10.453], [9.592, 12.252, 5.809], [9.159, 6.047, 8.338], [1.41, 1.746, 4.25], [12.852, 2.169, 9.588], [10.096, 1.062, 11.551], [1.818, 10.371, 8.757], [12.562, 11.542, 3.775], [0.255, 11.891, 11.517], [6.005, 4.255, 8.516], [6.808, 0.812, 3.629], [7.654, 0.1, 0.83], [5.905, 12.776, 6.827], [10.987, 6.788, 11.617], [7.399, 8.009, 11.159], [6.957, 10.002, 0.29], [8.307, 9.797, 8.091], [10.862, 1.933, 4.39], [10.142, 10.564, 12.129], [10.806, 4.271, 1.49], [8.665, 4.965, 4.377], [4.387, 6.023, 11.616], [11.647, 11.963, 8.541], [9.796, 11.108, 2.396], [7.154, 3.861, 1.444], [8.06, 2.543, 6.505], [9.034, 7.336, 1.356], [12.444, 5.267, 4.894], [12.435, 1.383, 1.213], [8.162, 4.377, 11.5], [5.455, 2.234, 11.591], [2.768, 4.155, 9.02], [4.236, 1.679, 1.859], [1.768, 6.46, 1.915]]}}, "run_times": ["melt and quench on a learned NEP in LAMMPS, and an anneal on PET-MAD-S 1.6, 6 runs (100 atoms): 838 to 1,023 s each on 4 vCPUs (Intel Xeon).", "r²SCAN+rVV10 relaxation in VASP, 6 runs (100 atoms): 301 to 524 s each on 16 vCPUs (AMD EPYC, Intel Xeon).", "r²SCAN response to a field in VASP, 4 runs (100 atoms): 944 to 2,172 s each on 16 vCPUs (AMD EPYC, Intel Xeon).", "r²SCAN+rVV10 force constants in VASP, 4 runs (100 atoms): 378 to 482 s each on 16 vCPUs (AMD EPYC, Intel Xeon).", "r²SCAN+rVV10 elastic constants in VASP, 6 runs (100 atoms): 558 to 1,674 s each on 16 vCPUs (AMD EPYC, Intel Xeon).", "HSE06 levels in VASP, 4 runs (100 atoms): 117 to 284 s each on 16 vCPUs (AMD EPYC, Intel Xeon).", "r²SCAN optical spectrum in VASP, 4 runs (100 atoms): 330 to 769 s each on 16 vCPUs (AMD EPYC, Intel Xeon)."]}